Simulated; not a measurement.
{"formula": "TbNi2Ge2", "space_group": "I4/mmm", "property": "orbital make-up of the electronic states", "method": {"name": "r²SCAN, with Löwdin's projections of the states", "program": "our DFT code", "known_error": "In our tests on 61 crystals, our DFT code and VASP agreed within 0.05 eV on a centre and 1 point on a share nine times in ten, but another choice of orbitals often changes a share by 10 to 60% of itself, and typically moves a centre by 0.1 eV, or by 0.3 for an early metal's d and 0.7 for a metal's p."}, "notes": ["Our DFT code projects the states on free atoms' orbitals, made orthogonal by Löwdin's method, and our own script averages over energy, so counts and shares are approximate.", "A shell's centre is the mean energy of the middle 80% of its filled states, over all its element's atoms, and its marks are the means around their 10% and 90% points. Its count includes its share of the bonds, so a formally empty shell has one too.", "Energies are from the Fermi level, and states are counted down to −12 eV, or −17 for Tb 5d, Ge 4s and Ge 4p. A shell may have gaps between its marks, so its centre is a mean and needn't be a level. Weight in a distant band can pull a mark far out, and the centre too.", "Densities of states are of both spins, and are converged to about 5%, except beside narrow peaks and in dips. Those at the Fermi level are averaged over about 0.1 eV, so beside a steep edge they take in its tail.", "The rest of the states lies in shells that aren't named, such as most elements' outer s, or in no orbital, as between the atoms. Most metals' empty p shells aren't projected on, so their neighbours' counts and shares take in part of that weight.", "The d shell of Tb is wide enough to take in part of the neighbours' states, so its weight in the filled states and at the Fermi level can be too high.", "The remaining notes are on the crystal's structure and ground state.", "Tb is calculated as trivalent, with its 4f electrons held in the core, so their moment and levels are left out. Its PAW file is pslibrary's, regenerated with an added f projector that was set by agreement with VASP."], "structure": {"cell": {"a": 4.046, "c": 9.722}, "sites": [["Tb", "2a", 0, 0, 0], ["Ni", "4d", 0, 0.5, 0.25], ["Ge", "4e", 0, 0, 0.3703]], "relaxed_in": "r²SCAN", "starting_structure": "a calculated one from the Materials Project"}, "values": {"filled_shells": {"Tb 5d": {"electrons_per_atom": 2.2, "centre_eV": -2.8, "lower_mark_eV": -8.5, "upper_mark_eV": -0.3}, "Ni 3d": {"electrons_per_atom": 8.9, "centre_eV": -2.07, "lower_mark_eV": -3.6, "upper_mark_eV": -0.7}, "Ge 4s": {"electrons_per_atom": 1.4, "centre_eV": -9.39, "lower_mark_eV": -11.0, "upper_mark_eV": -5.1}, "Ge 4p": {"electrons_per_atom": 3.1, "centre_eV": -3.59, "lower_mark_eV": -6.4, "upper_mark_eV": -1.1}}, "states_at_the_fermi_level_per_eV_per_atom": 0.61, "mean_states_per_eV_per_atom_in_ranges_from_the_fermi_level": {"−1.5 to 0 eV": 0.77, "−0.3 to 0 eV": 0.78, "0 to 0.3 eV": 0.5, "0 to 1.5 eV": 0.33}, "shares_at_the_fermi_level_percent": {"Ni 3d": 51, "Tb 5d": 22, "Ge 4p": 20, "Ge 4s": 3, "the rest": 5}, "states_at_the_fermi_level_per_eV_per_atom_of_its_element": {"Tb 5d": 0.68, "Ni 3d": 0.78, "Ge 4s": 0.039, "Ge 4p": 0.31}}, "ground_state": {"method": "r²SCAN", "program": "our DFT code", "energy_above_hull_meV_per_atom": 0, "magnetic_order_without_4f_moments": "none"}, "notes_on_the_results": {"notes": ["Within 1.5 eV of the Fermi level the density of states, per eV and atom and averaged over about 0.1 eV, is highest (1.58) at the lower end of that range. Within 1.5 eV of the Fermi level it is lowest (0.15) at the upper end of that range."]}, "run_times": {"this_property": ["Our DFT code, r²SCAN single point with density of states (5 atoms, 10×10×10 k-mesh, 18×18×18 k-mesh for the density of states): 44 s on 4 vCPUs (AMD EPYC)."]}}